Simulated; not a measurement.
{"formula": "Tl2SnF4", "space_group": "P2_1/m", "property": "relaxed structure and formation energy", "method": {"name": "r²SCAN", "program": "our DFT code", "known_error": "On oxides and halides in our tests, it missed measured formation enthalpies by 0.07 eV per atom and volumes by 1% on average. Its competing phases and elements may have used any of our builds. Put on one zero, their energies agreed within 0.13 meV per atom in nine of ten, but about one magnetic run in fifty ended in another state."}, "notes": ["The values with spin–orbit coupling rest on a further run, with no atom moved. All the others leave it out. In our tests on six compounds, our DFT code and VASP differed by 0.01 eV per atom on average in the coupling's effect on the formation energy.", "The hull is built from a list of measured and predicted phases of these elements, in the same method. Most of those were relaxed by a learned potential and then loosely by DFT, which in a few left the potential's cell as it was.", "Without spin–orbit coupling, which lowers free atoms of Tl, Pb, Bi and Po, the cohesive energy is too high.", "A label such as Tl1 counts that element's sites, in the structure's order.", "The formation energy is relative to hcp Tl, grey Sn and F₂ molecules.", "Our list of phases has no other structure of this formula, so none was compared.", "Without spin–orbit coupling, the gap in r²SCAN of a halide of Tl or Pb is typically about 10% too narrow."], "values": {"formation_energy_eV_per_atom": -2.094, "energy_above_hull_meV_per_atom": 43, "cohesive_energy_eV_per_atom": 3.66, "band_gap_eV": 2.64, "gap_is_direct": false, "least_direct_gap_eV": 2.84, "density_g_per_cm3": 7.03, "volume_Å3_per_atom": 20.36, "magnetic_order": "none", "formation_energy_with_spin_orbit_eV_per_atom": -2.037, "band_gap_with_spin_orbit_eV": 2.58, "least_direct_gap_with_spin_orbit_eV": 2.79, "dimensions_of_bonding": 3, "is_polar": false, "nearest_neighbours_Å": {"Sn–F": 2.04, "Tl–F": 2.52}, "neighbours": {"Tl1": "4 F (1 at 2.52, 2 at 2.57 and 1 at 2.94 Å) [TlF₄, all to one side, with angles of 76, 78, 84 and 154°; 2 more F at 3.19 Å]", "Tl2": "8 F at 2.67 to 3.13 Å [1 more F at 3.61 Å]", "Sn": "4 F (1 at 2.04, 2 at 2.13 and 1 at 2.35 Å) [SnF₄, all to one side, with angles of 75, 81, 85 and 131°]", "F1": "1 Sn at 2.04 Å and 4 Tl (1 at 2.94, 1 at 2.96 and 2 at 3.13 Å)", "F2": "1 Sn at 2.35 Å and 2 Tl at 2.52 and 2.67 Å", "F3": "1 Sn at 2.13 Å and 3 Tl (1 at 2.57, 1 at 2.73 and 1 at 2.91 Å)"}, "shortest_distances_of_other_pairs_Å": {"Tl–Sn": 3.73, "Sn–Sn": 3.79, "Tl–Tl": 3.84}, "lowest_mixture_of_other_formulas": [{"formula": "TlSnF3", "space_group": "Cc", "share_of_atoms": 0.714, "formation_energy_eV_per_atom": -2.239, "structure_is_from": "the Materials Project"}, {"formula": "TlF", "space_group": "Pbcm", "share_of_atoms": 0.286, "formation_energy_eV_per_atom": -1.882, "structure_is_from": "the Materials Project"}], "energy_above_that_mixture_meV_per_atom": 43}, "structure": {"cell": {"a": 6.515, "b": 6.106, "c": 7.936, "beta": 115.44}, "sites": [["Tl", "2e", 0.1066, 0.25, 0.1611], ["Tl", "2e", 0.7581, 0.25, 0.5137], ["Sn", "2e", 0.3958, 0.25, 0.8444], ["F", "2e", 0.3387, 0.25, 0.571], ["F", "2e", 0.7602, 0.25, 0.8512], ["F", "4f", 0.1294, 0.0136, 0.74]], "relaxed_in": "r²SCAN", "before_relaxation": {"source": "a calculated one from the Alexandria database", "space_group": "P2_1/m", "cell": {"a": 6.67, "b": 6.422, "c": 8.143, "beta": 113.41}, "sites": [["Tl", "2e", 0.0817, 0.25, 0.1592], ["Tl", "2e", 0.7704, 0.25, 0.5259], ["Sn", "2e", 0.3957, 0.25, 0.833], ["F", "2e", 0.3568, 0.25, 0.5667], ["F", "2e", 0.7619, 0.25, 0.8549], ["F", "4f", 0.1436, 0.0112, 0.7376]]}}, "notes_on_the_results": {"notes": ["DFT reaches this structure both by itself and after a learned potential has taken the relaxation's first steps. No distortion of lower symmetry was looked for, except any that an order of spins or orbitals brings, so the crystal may be unstable against one.", "Through its 4 F, Tl1 shares edges with 3 Tl, and corners with 2 Tl (Tl–F–Tl 84 to 126°) and 4 Sn. Through its 8 F, Tl2 shares edges with 7 Tl and 4 Sn, and corners with 4 Tl. Through its 4 F, Sn shares edges with 4 Tl, and corners with 4 Tl.", "The relaxed crystal is itself among the listed phases, one from Alexandria.", "No moments survive from a start with parallel spins.", "The band gap is indirect, from the zone-boundary point k = (0.5, 0, −0.5) to Γ. The least direct gap lies at a point near k = (0.28, 0, −0.33). Here k is in the reciprocal axes of the conventional cell."]}, "run_times": {"relaxation_and_ground_state": ["The learned potential PET-MAD, first guess at the structure, which DFT may not use (14 atoms): 13 s on 4 vCPUs (AMD EPYC).", "Our DFT code, r²SCAN single point, 3 runs (14 atoms): from 14 s (24 k-points) to 24 s (30 k-points, spin-polarised) on 4 vCPUs (Intel Xeon), summing to 62 s.", "Our DFT code, r²SCAN relaxation, 2 runs (14 atoms): 4 s (150 k-points, 2 steps) and 5 s (36 k-points, 8 steps) on 16 vCPUs (AMD EPYC).", "Our DFT code, r²SCAN relaxation, 2 runs (14 atoms): 18 s (24 k-points, 4 steps) and 26 s (3×3×3 k-mesh, 7 steps) on 4 vCPUs (Intel Xeon).", "Our DFT code, r²SCAN single point with band energies (14 atoms, 36 k-points, bands at 88 k-points): 4 s on 16 vCPUs (AMD EPYC).", "Our DFT code, r²SCAN single point with band energies, 2 runs (14 atoms, 36 k-points): 17 s (bands at 11 k-points) and 18 s (bands at 32 k-points) on 4 vCPUs (Intel Xeon).", "Our DFT code, r²SCAN+SOC single point with band energies (14 atoms, 24 k-points, bands at 13 k-points): 6 s on 16 vCPUs (AMD EPYC).", "Together these used 15 vCPU-minutes."]}}